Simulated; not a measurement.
{"formula": "Ca5Ag2Sn5", "space_group": "C2/m", "property": "optical response and colour of a metal", "method": {"name": "r²SCAN", "program": "dft", "known_error": "In our tests on 21 metals, its reflectance near 633 nm missed the measured one by 4 percentage points in the median, but by 19 to 28 in copper, TiN and AuAl₂, and in an earlier test by 38 in VN."}, "notes": ["The spectrum is that of independent particles, without local fields or spin–orbit coupling. The free electrons' damping isn't calculated, but taken as 0.1 eV. The transitions between bands are smeared by 0.1 eV, and their lifetimes, which would smooth peaks and dips, are left out.", "A reflectance is a flat surface's at normal incidence, and the colour is that of its mirror reflection in daylight. They and ε are means over polarisations. The film is free-standing and has that mean ε, and the sunlight is AM1.5G. The sphere is far smaller than the wavelength, and a value for a range is a mean over photon energy. The dip is the lowest clear local minimum from 390 to 750 nm, and its place is only rough.", "The lowest plasmon is taken as the first energy at which ε₁ rises through zero with an ε₂ under 2, or under 5 if that zero is sharp. The strongest peak of energy loss can lie far higher. Over 8 eV ε₁ often grazes zero, so the plasmon can be many eV wide, and another zero could have counted. Its energy hasn't been tested against measurement.", "The remaining notes are on the crystal's structure and ground state.", "The crystal's structure is within 0.1 Å of space group Immm."], "caution": "The crystal's structure or ground state is in some doubt; see the notes after the results.", "structure": {"cell": {"a": 16.706, "b": 4.828, "c": 10.016, "beta": 126.74}, "sites": [["Ca", "2a", 0, 0, 0], ["Ca", "4i", 0.1445, 0, 0.4521], ["Ca", "4i", 0.1456, 0, 0.8383], ["Ag", "4i", 0.3402, 0, 0.8392], ["Sn", "2d", 0, 0.5, 0.5], ["Sn", "4i", 0.2644, 0, 0.2647], ["Sn", "4i", 0.4992, 0, 0.197]], "relaxed_in": "r²SCAN", "starting_structure": "a calculated one from the Alexandria database"}, "values": {"unscreened_plasma_energy_of_free_electrons_eV": 3.54, "least_unscreened_plasma_energy_over_polarisations_eV": 3.45, "polarisation_of_plasmon_and_onset": "none, as they are those of the mean ε", "lowest_plasmon_eV": 12.01, "interband_onset_eV": null, "reflectance_percent": {"450 nm": 52, "550 nm": 49, "633 nm": 45, "650 nm": 43}, "permittivity_at_633_nm": {"ε1": 7.7, "ε2": 15}, "dip_in_reflectance": {"wavelength_nm": 720, "reflectance_percent": 39}, "interband_ε2": {"0.5 eV": 37, "0.75 eV": 24, "1 eV": 22, "1.25 eV": 15, "1.5 eV": 10, "2 eV": 15, "3 eV": 15, "5 eV": 4.8}, "colour_CIELAB": {"L*": 75, "a*": -1, "b*": -4, "C*": 4}, "sunlight_absorbed_by_an_opaque_piece_percent": 49, "daylight_through_a_10_nm_film_percent": 26, "width_of_hyperbolic_range_eV": 0.0, "absorption_of_a_small_sphere_in_water_um2_per_um3": {"400 to 700 nm": 14, "700 to 1350 nm": 8.3}, "mean_interband_ε2_from_800_to_2500_nm": 20}, "ground_state": {"method": "r²SCAN", "program": "dft", "energy_above_hull_meV_per_atom": 69, "magnetic_order": "none"}, "notes_on_the_results": {"notes": ["The free electrons' plasma energy is 3.54 eV (3.6 nearly perpendicular to the bc plane, 3.5 at 8° from c and 3.5 along b). The mean ε₁ first rises through zero at 1.47 eV, but with an ε₂ of 11 that is too damped to count as a plasmon. The lowest zero that is sharp, or has little loss, is the plasmon at 12.01 eV.", "Up to 8 eV, the mean ε₂ of the transitions between bands has a local peak of 18 at 2.6 eV. It is already over 1 at 0.3 eV, the lowest energy that is looked at, so no onset is given. A clear window, in which it stays under 1 just above the plasmon, is looked for only where the plasmon lies under 5 eV.", "At 633 nm, depending on the polarisation, the reflectance runs from 40 to 48%, a contrast of 8 points.", "Between 0.5 and 5 eV, a small sphere of it in water absorbs with its most prominent peak at 1.60 eV, where its cross-section for each volume is 10 μm² per μm³ and ε is −1.8 + 12i for the polarisation that absorbs most. By 5 eV that cross-section has risen further, to 112. The sphere's plasmon needs ε₁ near −3.5 and a small ε₂.", "From 2.23 eV to 3.22 eV, ε₁ is negative for one polarisation and positive for another, and that is the widest of several such stretches. But to count as hyperbolic it has to be larger in size than ε₂ in both, and no such range is 0.05 eV wide. Within that stretch it comes nearest at 2.84 eV, where ε is −5.8 + 16i perpendicular to the bc plane and 5.0 + 14i along b.", "The remaining notes are on the crystal's structure and ground state.", "The crystal's relaxation moved far from the starting structure."]}, "run_times": {"this_property": ["r²SCAN single point with independent-particle optics (12 atoms, 225 k-points, 194 bands, k·p interpolation between the k-points): 83 s on 16 vCPUs (AMD EPYC)."]}}